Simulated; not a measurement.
{"formula": "SrScPt2", "space_group": "P4/mmm", "property": "electric field gradients and quadrupole couplings", "method": {"name": "r²SCAN", "program": "dft", "known_error": "These runs use's own PAW data, which differ from the ground state's."}, "notes": ["The gradients are for atoms at rest. Vzz is the tensor's principal value of largest size. A coupling is the size of eQVzz/h, for the isotope's tabulated quadrupole moment Q (Stone, IAEA, INDC(NDS)-0833, 2021).", "Spin–orbit coupling is left out, which can move the gradients at and beside Pt. In our tests it moved some heavy elements' by next to nothing, and Bi's in Bi₂Se₃ by over half.", "We haven't compared a gradient at Pt with measurement, so the known error doesn't cover it."], "caution": "Some of these results are doubtful; see the notes after them.", "values": {"sites": {"Sr": {"Vzz_1e21_V_per_m2": -6.5, "asymmetry": 0.0, "isotope": "87Sr", "quadrupole_coupling_size_MHz": 47.9, "highest_NQR_line_MHz": 7.99}, "Sc": {"Vzz_1e21_V_per_m2": 1.72, "asymmetry": 0.0, "isotope": "45Sc", "quadrupole_coupling_size_MHz": 9.13, "highest_NQR_line_MHz": 1.96}, "Pt": {"Vzz_1e21_V_per_m2": -4.52, "asymmetry": 0.0, "Vzz_axis": "along c (towards a neighbouring Pt)"}}}, "structure": {"cell": {"a": 3.393, "c": 7.255}, "sites": [["Sr", "1a", 0, 0, 0], ["Sc", "1b", 0, 0, 0.5], ["Pt", "2h", 0.5, 0.5, 0.2987]], "relaxed_in": "r²SCAN", "starting_structure": "a calculated one from the Alexandria database"}, "ground_state": {"method": "r²SCAN", "program": "dft", "energy_above_hull_meV_per_atom": 50, "magnetic_order": "none"}, "notes_on_the_results": {"notes": ["By Löwdin's projections in the DFT code, Pt's d orbitals hold 9.12 electrons, and dxy + dx²−y² − (dxz + dyz)/2 − dz² is 0.00, with z along the axis of Vzz. These counts move charge from anions to cations, so they compare only between sites with like neighbours, and to about 0.03 electron. A positive imbalance makes Vzz more positive, but uneven p orbitals, which aren't counted, often outweigh it.", "The gradient at Pt is what is left of large parts that cancel.", "At Sr and Sc, a coarser mesh of k-points may change the gradient by up to a quarter, or by 0.04 × 10²¹ V/m² where it is small."]}, "run_times": {"this_property": ["r²SCAN single point with electric field gradients (4 atoms, 11,638 k-points): 35 s on 4 vCPUs (AMD EPYC).", "r²SCAN single point with electric field gradients on a coarser k-mesh as a check (4 atoms, 4,624 k-points): 20 s on 4 vCPUs (Intel Xeon).", "r²SCAN single point (4 atoms, 2,560 k-points): 15 s on 4 vCPUs (AMD EPYC).", "Together these used 4.7 vCPU-minutes."]}}